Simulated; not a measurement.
{"formula": "VMnIr6", "space_group": "P-6m2", "property": "relaxed structure and formation energy", "method": {"name": "r²SCAN", "program": "dft", "known_error": "On magnetic metals in our tests, it missed measured formation enthalpies by 0.08 eV per atom and volumes by 2% on average. Its competing phases and elements may have used any of our builds. Put on one zero, their energies agreed within 0.13 meV per atom in nine of ten, but about one magnetic run in fifty ended in another state."}, "notes": ["A learned potential took the relaxation's first steps, and DFT finished it. No distortion of lower symmetry was looked for, except any that an order of spins or orbitals brings, so the crystal may be unstable against one.", "The values with spin–orbit coupling rest on a further run, with no atom moved and the spins started along c. All the others leave it out.", "The hull is built from a list of measured and predicted phases of these elements, in the same method. Most of those were relaxed by a learned potential and then loosely by DFT, which in a few left the potential's cell as it was.", "In our tests the cohesive energies of 22 transition metals missed by 0.4 eV per atom on average, and a compound carries its elements' errors in proportion.", "The states at the Fermi level are averaged over about 0.1 eV.", "A label such as Ir1 counts that element's sites, in the structure's order.", "The formation energy is relative to bcc V, antiferromagnetic δ-Mn (lower in r²SCAN than its usual form) and fcc Ir.", "Our list of phases has no other structure of this formula, so none was compared.", "r²SCAN can give a metal moments that are too large, or that the real one lacks, and can choose the wrong order."], "caution": "Some of these results are doubtful; see the notes after them.", "values": {"formation_energy_eV_per_atom": -0.375, "energy_above_hull_meV_per_atom": 29, "cohesive_energy_eV_per_atom": 6.71, "band_gap_eV": 0.0, "states_at_fermi_level_per_eV_per_atom": 0.62, "unenhanced_sommerfeld_coefficient_mJ_per_K2_per_mol_of_atoms": 1.47, "density_g_per_cm3": 18.89, "volume_Å3_per_atom": 13.84, "magnetic_order": "antiferromagnetic", "kind_of_order_is_decided_in_this_method": true, "net_moment_μB_per_formula_unit": 0.0, "formation_energy_with_spin_orbit_eV_per_atom": -0.375, "band_gap_with_spin_orbit_eV": 0.0, "states_at_fermi_level_with_spin_orbit_per_eV_per_atom": 0.65, "dimensions_of_bonding": 3, "is_polar": false, "nearest_neighbours_Å": {"Mn–Ir": 2.66, "V–Ir": 2.67}, "neighbours": {"V": "12 Ir (6 at 2.67 and 6 at 2.72 Å) [anticuboctahedron]", "Mn": "12 Ir (6 at 2.66 and 6 at 2.72 Å) [anticuboctahedron]", "Ir1": "2 Mn at 2.66 Å, 8 Ir (4 at 2.68, 2 at 2.69 and 2 at 2.75 Å) and 2 V at 2.72 Å [anticuboctahedron]", "Ir2": "2 V at 2.67 Å, 8 Ir (4 at 2.68, 2 at 2.71 and 2 at 2.73 Å) and 2 Mn at 2.72 Å [anticuboctahedron]"}, "shortest_distances_of_other_pairs_Å": {"V–Mn": 3.81}, "lowest_mixture_of_other_formulas": [{"formula": "VIr3", "space_group": "P6_3/mmc", "share_of_atoms": 0.5, "formation_energy_eV_per_atom": -0.554, "structure_is_from": "the Materials Project"}, {"formula": "MnIr7", "space_group": "Fm-3m", "share_of_atoms": 0.333, "formation_energy_eV_per_atom": -0.144, "structure_is_from": "Alexandria"}, {"formula": "MnIr", "space_group": "P4/mmm", "share_of_atoms": 0.167, "formation_energy_eV_per_atom": -0.471, "structure_is_by_analogy": true}], "energy_above_that_mixture_meV_per_atom": 29}, "structure": {"cell": {"a": 5.436, "c": 4.326}, "sites": [["V", "1a", 0, 0, 0], ["Mn", "1d", "1/3", "2/3", 0.5], ["Ir", "3j", 0.4983, 0.5017, 0], ["Ir", "3k", 0.8339, 0.1661, 0.5]], "relaxed_in": "r²SCAN", "before_relaxation": {"source": "a calculated one from the Open Quantum Materials Database", "space_group": "P-6m2", "cell": {"a": 5.451, "c": 4.336}, "sites": [["V", "1a", 0, 0, 0], ["Mn", "1d", "1/3", "2/3", 0.5], ["Ir", "3j", 0.4973, 0.5027, 0], ["Ir", "3k", 0.8341, 0.1659, 0.5]]}}, "notes_on_the_results": {"notes": ["The VIr₃ in the mixture lies 19 meV per atom below a measured form, which is in space group Pm-3m (COD 1538096).", "A non-collinear magnetic order, of which none was calculated, is likely to be lower."]}, "run_times": {"relaxation_and_ground_state": ["The learned potential PET-OMat, first guess at the structure, which DFT may not use (8 atoms): 9 s on 4 vCPUs (AMD EPYC).", "r²SCAN single point, 5 runs (8 atoms, spin-polarised): from 7 s (150 k-points) to 31 s (972 k-points) on 4 vCPUs (AMD EPYC), summing to 84 s.", "r²SCAN single point, 5 runs (16 atoms, spin-polarised): from 14 s (320 k-points, light settings) to 44 s (392 k-points) on 16 vCPUs (AMD EPYC), summing to 2.1 min.", "r²SCAN relaxation, 2 runs (spin-polarised, 4 steps): 11 s (8 atoms, 441 k-points) and 27 s (16 atoms, 180 k-points) on 16 vCPUs (AMD EPYC).", "r²SCAN single point with band energies (16 atoms, 392 k-points, bands at 192 k-points, spin-polarised): 62 s on 16 vCPUs (AMD EPYC).", "r²SCAN single point with density of states (16 atoms, 108 k-points, 864-point k-mesh for the density of states, spin-polarised): 37 s on 16 vCPUs (AMD EPYC).", "r²SCAN+SOC single point with density of states (16 atoms, 108 k-points, 864-point k-mesh for the density of states): 89 s on 16 vCPUs (AMD EPYC).", "Together these used 1.7 vCPU-hours."]}}